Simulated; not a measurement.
{"formula": "Sc6IrGa3", "space_group": "P2_1/m", "property": "orbital make-up of the electronic states", "method": {"name": "r²SCAN, with Löwdin's projections of the states", "program": "our DFT code", "known_error": "In our tests on 61 crystals, our DFT code and VASP agreed within 0.05 eV on a centre and 1 point on a share nine times in ten, but another choice of orbitals often changes a share by 10 to 60% of itself, and typically moves a centre by 0.1 eV, or by 0.3 for an early metal's d and 0.7 for a metal's p."}, "notes": ["Our DFT code projects the states on free atoms' orbitals, made orthogonal by Löwdin's method, and our own script averages over energy, so counts and shares are approximate.", "A shell's centre is the mean energy of the middle 80% of its filled states, over all its element's atoms, and its marks are the means around their 10% and 90% points. Its count includes its share of the bonds, so a formally empty shell has one too.", "Energies are from the Fermi level, and states are counted down to −12 eV, or −17 for Sc 3d, Ga 4s and Ga 4p. A shell may have gaps between its marks, so its centre is a mean and needn't be a level. Weight in a distant band can pull a mark far out, and the centre too.", "Densities of states are of both spins, and are converged to about 5%, except beside narrow peaks and in dips. Those at the Fermi level are averaged over about 0.1 eV, so beside a steep edge they take in its tail.", "The rest of the states lies in shells that aren't named, such as most elements' outer s, or in no orbital, as between the atoms. Most metals' empty p shells aren't projected on, so their neighbours' counts and shares take in part of that weight.", "The d shell of Sc is wide enough to take in part of the neighbours' states, so its weight in the filled states and at the Fermi level can be too high.", "These states are calculated without spin–orbit coupling, which would split Ir 5d.", "The remaining notes are on the crystal's structure and ground state.", "r²SCAN can give a metal moments that are too large, or that the real one lacks, and can choose the wrong order."], "caution": "The crystal's structure or ground state is in some doubt; see the notes after the results.", "values": {"filled_shells": {"Sc 3d": {"electrons_per_atom": 1.9, "centre_eV": -1.82, "lower_mark_eV": -4.7, "upper_mark_eV": -0.3}, "Ir 5d": {"electrons_per_atom": 8.0, "centre_eV": -3.16, "lower_mark_eV": -3.9, "upper_mark_eV": -2.2}, "Ga 4s": {"electrons_per_atom": 1.2, "centre_eV": -6.61, "lower_mark_eV": -8.3, "upper_mark_eV": -3.7}, "Ga 4p": {"electrons_per_atom": 2.6, "centre_eV": -2.33, "lower_mark_eV": -5.3, "upper_mark_eV": -0.8}}, "states_at_the_fermi_level_per_eV_per_atom": 0.5, "mean_states_per_eV_per_atom_in_ranges_from_the_fermi_level": {"−1.5 to 0 eV": 0.58, "−0.3 to 0 eV": 0.49, "0 to 0.3 eV": 0.66, "0 to 1.5 eV": 0.98}, "shares_at_the_fermi_level_percent": {"Sc 3d": 74, "Ga 4p": 13, "Ir 5d": 4, "Ga 4s": 2, "the rest": 7}, "states_at_the_fermi_level_per_eV_per_atom_of_its_element": {"Sc 3d": 0.62, "Ir 5d": 0.22, "Ga 4s": 0.027, "Ga 4p": 0.22}}, "structure": {"cell": {"a": 8.308, "b": 4.738, "c": 10.279, "beta": 107.79}, "sites": [["Sc", "2e", 0.0399, 0.25, 0.4123], ["Sc", "2e", 0.2633, 0.25, -0.0005], ["Sc", "2e", 0.3685, 0.25, 0.3332], ["Sc", "2e", 0.3987, 0.25, 0.6321], ["Sc", "2e", 0.6539, 0.25, 0.1846], ["Sc", "2e", 0.833, 0.25, 0.8293], ["Ir", "2e", 0.5459, 0.25, 0.9036], ["Ga", "2e", 0.1088, 0.25, 0.7118], ["Ga", "2e", 0.7208, 0.25, 0.5268], ["Ga", "2e", 0.9802, 0.25, 0.1207]], "relaxed_in": "r²SCAN", "starting_structure": "a calculated one from the Alexandria database"}, "ground_state": {"method": "r²SCAN", "program": "our DFT code", "energy_above_hull_meV_per_atom": 76, "magnetic_order": "antiferromagnetic", "kind_of_order_is_decided_in_this_method": false}, "notes_on_the_results": {"notes": ["Within 1.5 eV of the Fermi level the density of states, per eV and atom and averaged over about 0.1 eV, is highest (1.27) at +1.25 eV. Within 1.5 eV of the Fermi level it is lowest (0.42) at −0.80 eV.", "The remaining notes are on the crystal's structure and ground state.", "The magnetic order is undecided, since the lowest states are too close to rank with confidence."]}, "run_times": {"this_property": ["Our DFT code, r²SCAN single point with density of states (40 atoms, 120 k-points, 448-point k-mesh for the density of states, spin-polarised): 18 min on 16 vCPUs (Intel Xeon)."]}}